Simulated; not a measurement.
{"formula": "TaWO6", "space_group": "Fm-3m", "property": "magnetocrystalline anisotropy and orbital moments", "method": {"name": "r²SCAN with spin–orbit coupling, by second variation with a local stand-in for r²SCAN's exchange–correlation kernel in the spins' response", "program": "dft", "known_error": "On 20 ferromagnetic metals in our tests, given their measured structures and orders, it had the measured easy direction for 15 and the anisotropy constant within a factor of two for 10, but another order can reverse its sign."}, "notes": ["These values belong to the calculated collinear order, which may well not be the real one, and another order would have others.", "The finest k-mesh has 343 points, with 73 empty bands and a smearing of 0.1 eV.", "By its cubic symmetry the crystal has no anisotropy of second order.", "The remaining notes are on the crystal's structure and ground state.", "Without a U, r²SCAN can turn an insulating oxide or halide with moments into a metal.", "r²SCAN can give a metal moments that are too large, or that the real one lacks, and can choose the wrong order."], "values": {"anisotropy_constant_MJ_per_m3": null}, "structure": {"cell": {"a": 7.719}, "sites": [["Ta", "4a", 0, 0, 0], ["W", "4b", 0.5, 0.5, 0.5], ["O", "24e", 0.2544, 0, 0]], "relaxed_in": "r²SCAN", "starting_structure": "a calculated one from the Alexandria database"}, "ground_state": {"method": "r²SCAN", "program": "dft", "energy_above_hull_meV_per_atom": 160, "magnetic_order": "ferromagnetic"}, "notes_on_the_results": {"notes": ["None of the figures below is given as a value, since it is an oxide or a halide that comes out as a metal, which is often false and then spoils the anisotropy.", "Spin–orbit coupling is added to the collinear state by second variation. In r²SCAN the spin moments within atomic spheres are Ta −0.03, W −0.05, O 0.18 μB. The net spin moment gives μ₀M = 0.10 T.", "Orbital moments within atomic spheres, in second variation, with the spins along a, and positive where parallel to the atom's spin: Ta −0.004; W −0.006 μB."]}, "run_times": {"this_property": ["r²SCAN single point with force-theorem magnetic anisotropy (8 atoms, 7×7×7 k-mesh, spin-polarised): 17 s on 4 vCPUs (AMD EPYC)."]}}